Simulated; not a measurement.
{"material": "amorphous Si₅₀Ge₂₂Ti₂₂Ba₆ oxide", "nominal_atomic_percent": {"Ba": 2.04, "Ge": 7.48, "O": 65.99, "Si": 17.01, "Ti": 7.48}, "how_its_cells_were_made": "The learned potential PET-MAD-S 1.6 cooled 6 melts of about 100 atoms (starting temperature 3800 to 4400 K) at 83 to 98 K/ps, with its pressure corrected to DFT's, to 45% of their starting temperature, and then to 300 K in a few ps. VASP, in r²SCAN+rVV10 without spin, then relaxed each glass's atoms and volume at 0 K. Springs kept the hot anions from pairing. So fast a quench leaves more disorder than a real glass has, and the composition may really crystallise or unmix.", "cell": "Number 2 of 6. One cell's values scatter about the glass's.", "atoms_in_the_cell": {"Ba": 2, "Ge": 8, "O": 66, "Si": 17, "Ti": 7}, "structure": {"method": "A learned potential's quench, last relaxed in r²SCAN+rVV10 by our DFT code.", "cubic_cell_side_angstrom": 11.341, "positions_angstrom": {"Ba": [[0.34, 7.67, 10.86], [2.44, 1.82, 9.72]], "Ge": [[10.76, 0.59, 8.26], [6.58, 6.49, 1.02], [10.84, 3.86, 8.85], [5.67, 11.12, 10.7], [3.31, 6.47, 9.38], [10.77, 8.37, 6.51], [9.04, 5.84, 7.24], [10.41, 2.02, 0.79]], "O": [[8.25, 6.76, 8.48], [2.69, 9.64, 6.88], [10.58, 6.66, 6.89], [4.14, 11.05, 9.86], [2.34, 8.08, 3.48], [4.84, 3.49, 3.16], [0.54, 6.2, 3.92], [8.42, 9.98, 1.11], [4.61, 3.75, 11.13], [0.64, 5.08, 9.21], [9.53, 4.32, 7.83], [8.51, 1.99, 8.61], [7.73, 5.26, 1.51], [2.63, 3.99, 4.51], [0.39, 9.69, 1.48], [7.77, 9.32, 3.75], [4.37, 7.81, 9.59], [7.19, 3.33, 10.49], [5.68, 1.23, 4.05], [0.86, 4.26, 6.79], [5.22, 2.4, 8.98], [5.68, 1.38, 0.07], [2.71, 8.63, 0.63], [2.12, 6.66, 5.94], [9.7, 4.68, 4.14], [8.85, 2.76, 5.91], [5.33, 3.14, 5.8], [2.89, 4.31, 1.77], [3.54, 10.58, 2.43], [9.01, 8.51, 10.26], [6.16, 10.54, 2.32], [9.81, 3.52, 10.25], [9.69, 3.55, 1.38], [2.65, 1.92, 2.96], [3.34, 5.24, 8.13], [9.51, 7.36, 3.94], [7.24, 10.88, 9.91], [2.07, 9.65, 9.58], [4.82, 9.85, 5.06], [10.18, 9.98, 3.6], [8.94, 1.35, 11.2], [3.14, 2.44, 7.09], [10.23, 10.98, 9.65], [0.06, 2.23, 8.46], [9.27, 9.02, 5.93], [3.1, 0.22, 4.92], [10.36, 0.78, 2.07], [1.14, 11.07, 3.32], [10.3, 5.98, 1.88], [1.81, 7.2, 8.77], [7.26, 3.55, 4.04], [2.94, 5.75, 10.95], [4.49, 0.19, 7.13], [0.59, 2.0, 0.07], [8.0, 5.35, 5.94], [1.01, 1.76, 5.06], [6.84, 7.92, 1.91], [9.34, 5.98, 10.91], [0.15, 9.06, 7.92], [9.61, 0.5, 6.94], [1.07, 0.07, 7.88], [5.33, 9.58, 0.11], [6.86, 6.83, 10.67], [6.87, 1.25, 6.83], [0.52, 8.55, 5.18], [4.98, 5.93, 1.3]], "Si": [[3.88, 4.93, 0.65], [9.27, 5.07, 0.99], [7.31, 9.43, 2.19], [8.35, 7.03, 10.07], [8.55, 2.53, 10.11], [1.93, 0.94, 4.05], [1.59, 9.86, 8.07], [10.34, 6.03, 3.51], [8.45, 4.06, 5.01], [5.69, 2.73, 10.49], [11.06, 10.75, 2.53], [5.82, 2.84, 4.28], [9.2, 8.91, 4.3], [3.22, 3.45, 3.11], [8.41, 1.64, 7.0], [3.77, 10.57, 6.08], [1.47, 7.33, 4.63]], "Ti": [[5.11, 1.91, 7.16], [2.22, 9.41, 2.21], [4.96, 10.96, 3.58], [1.94, 3.09, 5.96], [1.65, 5.77, 7.51], [3.72, 9.25, 10.53], [8.78, 10.37, 10.65]]}}, "density": {"method": "The volume that VASP's r²SCAN+rVV10 gave after the learned potential's quench.", "known_error": "It was 4% from the measured density (root mean square) in 45 oxide glasses and dense films.", "g_per_cm3": 3.1}, "thermal_conductivity": {"method": "Calculated by the harmonic theory of Allen and Feldman, in r²SCAN+rVV10 without spin, by our plane-wave PAW DFT code. That relaxed the cell's atoms again at its volume, to 0.003 eV/Å, and found its force constants by perturbation theory, at 500 eV and Γ. They were interpolated to 4×4×4 wavevectors, with the long-ranged forces of the Born charges. A mode's diffusivity sums its couplings to the others by the heat flux, and we gave that sum's delta function a Gaussian's standard deviation of 1.3 meV, which is four spacings of the lower half of the modes. The modes have Bose–Einstein statistics, and the structure is frozen at every temperature. Anharmonicity, the long free paths of sound waves, any electrons' heat and a film's interfaces are left out.", "known_error": "It usually reads low, and it failed its check on films. For about 55 bulk oxide glasses at room temperature, it gave a median 0.8 of the measured value, and 0.65 to 1.1 for eight in ten. About a quarter of those were measured as diffusivities, which we multiplied by our own heat capacities. For 19 oxide and nitride films the median was 0.8 too, but that range was 0.5 to 1.6, and it predicted the changes between one laboratory's films no better than assuming none. In–Zn and In–Ga–Zn oxides read 0.45 to 0.75, and no oxide of Hf or Zr could be checked. Other temperatures are nearly unchecked, and the cold values can be much lower still, as Si₃N₄'s was at 100 K.", "at_300_k_w_per_m_k": 0.708, "along_x_y_and_z_at_300_k_w_per_m_k": [0.66, 0.705, 0.76], "by_temperature_w_per_m_k": {"100 K": 0.387, "150 K": 0.515, "200 K": 0.601, "250 K": 0.662, "300 K": 0.708, "400 K": 0.771, "500 K": 0.81, "600 K": 0.836}}, "dielectric_response": {"method": "Perturbation theory in r²SCAN+rVV10 by our DFT code, on a shifted 2×2×2 mesh, with the ions' part from the harmonic modes at Γ. One soft mode can dominate that part in a cell.", "known_error": "These weren't themselves checked against measurements. In 356 oxide cells both constants were a median 2% above those of a method in VASP, whose static constant erred by about 25% against measured oxides. That one was 1.6 to 1.8 times too high for five of nine films with much La or Zr, and only 0.4 to 0.6 of the four highest measured constants, those of Nb₂O₅, SrTa₂O₆, LaLuO₃ and a bismuth borate.", "electronic_dielectric_constant": 2.78, "static_dielectric_constant": 7.11, "mean_born_charges_e": {"Ba": 2.67, "Ge": 3.27, "O": -1.81, "Si": 3.46, "Ti": 4.13}}, "run_times": ["r²SCAN+rVV10 relaxation, perturbation theory with a field and Allen–Feldman sums in our DFT code (100 atoms): 494 s on 16 vCPUs (AMD EPYC)."]}